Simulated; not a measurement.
{"formula": "Tl2PtAs2S6", "space_group": "P-3", "property": "effective masses", "method": {"name": "r²SCAN+rVV10 without spin–orbit coupling or phonons, as the bare bands' conductivity masses, averaged over each edge's carriers at 300 K", "program": "The DFT code and BoltzTraP2 26.3.1"}, "notes": ["A carrier's mass is the harmonic mean over directions.", "The distance to the next band is the least at one k-point, among the states within 0.1 eV of the edge.", "Spin–orbit coupling on its heavy atoms can change the masses markedly.", "Coordinates of k are in the reciprocal axes of the conventional cell.", "The remaining notes are on the crystal's structure and ground state.", "Without spin–orbit coupling, a narrow gap in r²SCAN+rVV10 of a compound of Sb, Te, Hg or Tl can be too wide as well as too narrow."], "caution": "Some of these results are doubtful; see the notes after them.", "values": {"electron_mass_mₑ": 0.82, "electron_masses_by_direction_mₑ": {"in the ab plane": 0.72, "along c": 1.1}, "electron_density_of_states_mass_mₑ": 3.7, "effective_density_of_conduction_states_at_300_K_per_cm3": 1.8e+20, "conduction_bottom_at": "near k = (0.48, −0.44, 0.41)", "distance_to_the_next_conduction_band_eV": 0.58, "hole_mass_mₑ": 1.7, "hole_masses_by_direction_mₑ": {"in the ab plane": 1.4, "along c": 2.6}, "hole_density_of_states_mass_mₑ": 1.9, "effective_density_of_valence_states_at_300_K_per_cm3": 6.6e+19, "valence_top_at": "A", "distance_to_the_next_valence_band_eV": 0.41}, "structure": {"cell": {"a": 6.491, "c": 7.052}, "sites": [["Tl", "2d", "1/3", "2/3", 0.3935], ["Pt", "1a", 0, 0, 0], ["As", "2d", "1/3", "2/3", 0.9466], ["S", "6g", 0.1164, 0.3244, 0.7844]], "relaxed_in": "r²SCAN+rVV10", "starting_structure": "a calculated one, made by putting other elements into a structure from the Materials Project or the Crystallography Open Database and relaxing it with the learned potential PET-OMat"}, "ground_state": {"method": "r²SCAN+rVV10", "program": "dft", "energy_above_hull_meV_per_atom": 11, "magnetic_order": "none"}, "notes_on_the_results": {"notes": ["The gap of these bands, 0.91 eV, is well under HSE06's with spin–orbit coupling, 1.54, so their edges may be other states than the real ones, or have other shapes."], "on_the_method": {"known_error": "These bands' gap is far from HSE06's, which our tests don't cover, and a light band's mass can then be off by a factor of two or more."}}, "run_times": {"this_property": ["r²SCAN+rVV10 single point with band energies, 5 runs (11 atoms, 5×5×5 k-mesh): from 6 s (bands at 278 k-points) to 19 s (bands at 320 k-points) on 16 vCPUs, summing to 54 s.", "r²SCAN+rVV10 single point with band energies (11 atoms, 5×5×5 k-mesh, bands at 1 k-point): 13 s on 4 vCPUs (Intel Xeon).", "BoltzTraP2, band interpolation and Boltzmann transport (11 atoms, 4 bands, 554 irreducible k-points): 5 s on 4 vCPUs (AMD EPYC).", "Together these used 16 vCPU-minutes."]}}